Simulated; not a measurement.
{"series": "Core levels after adsorption of BF3 on TiN(111)", "what_changes": "how the surface is ended", "about": "These values are gathered from the members' own records, and the series may have further members that aren't given here. A pair of members is compared in the methods that have both. The methods disagree on it if two put it in opposite orders, each by more than any stated margin, and it's otherwise too close to tell if one is within that margin. Signs are counted likewise. A percentage is null where the mean size is within the margin. Agreement between methods doesn't show that they're right.", "quantities": [{"quantity": "B 1s binding energy from the Fermi level, in eV", "methods_and_checks": ["Plane-wave PAW DFT in VASP 6.6.1, as the difference of total energies with and without a core hole, corrected on a surface for the hole's periodic images. Each functional takes the same structure, which r²SCAN+rVV10 in our DFT code relaxed, mostly from a learned potential's proposal. Each element's binding energies are tied to one measured line, so the functionals' agreement on their size shows little, and it's their changes between members that test them. The runs have a frozen core, and on our test molecules r²SCAN's 2p shifts of Al, Si, P and S were on average 6 to 7% larger than all-electron PySCF's, by up to 0.6 eV, and some metals' were off by as large a share or more. A small shift whose initial- and final-state parts nearly cancel can be off by a larger one. A member with unlike atoms of an element gives the sort that its note names. Unless the quantity names an element, that atom can be of another element from one member to the next, as the one that binds comes first. Outside metals each face has its own zero, its vacuum level, so a change of binding energy between faces includes that of their potentials, and spectra wouldn't show it as it stands. Members can differ in their site and coverage, and their own records have the known errors."], "members": [{"member": "TiN(111), with a full layer of NH in the places of the next N", "note": "1s of B in BF3, bonded to 3 F, and to N of the surface; its sort is unchecked against measurements", "r²SCAN": 193.29, "RPBE": 193.3, "PBEsol": 193.19}, {"member": "TiN(111), with a full layer of O in the places of the next N, and H on one O in three", "note": "1s of B in BF3, bonded to 3 F, and to O of the surface; its sort is unchecked against measurements", "r²SCAN": 194.17, "RPBE": 194.18, "PBEsol": 194.02}], "agreement": {"margin": 0.1, "all methods": {"on_each_member's_sign": {"agree": 2, "disagree": 0}, "on_each_pair's_order": {"agree": 1, "disagree": 0}}, "RPBE against r²SCAN": {"on_each_member's_sign": {"agree": 2, "disagree": 0}, "on_each_pair's_order": {"agree": 1, "disagree": 0}, "mean_difference": 0.01, "mean_absolute_difference_as_percent_of_the_mean_size": 0.0, "mean_absolute_difference_in_changes_between_members_as_percent_of_their_mean_size": 0.0}, "PBEsol against r²SCAN": {"on_each_member's_sign": {"agree": 2, "disagree": 0}, "on_each_pair's_order": {"agree": 1, "disagree": 0}, "mean_difference": -0.125, "mean_absolute_difference_as_percent_of_the_mean_size": 0.1, "mean_absolute_difference_in_changes_between_members_as_percent_of_their_mean_size": 5.7}}}, {"quantity": "shift from free BF3's B bonded to 3 F, in eV", "methods_and_checks": ["Plane-wave PAW DFT in VASP 6.6.1, as the difference of total energies with and without a core hole, corrected on a surface for the hole's periodic images. Each functional takes the same structure, which r²SCAN+rVV10 in our DFT code relaxed, mostly from a learned potential's proposal. Each element's binding energies are tied to one measured line, so the functionals' agreement on their size shows little, and it's their changes between members that test them. The runs have a frozen core, and on our test molecules r²SCAN's 2p shifts of Al, Si, P and S were on average 6 to 7% larger than all-electron PySCF's, by up to 0.6 eV, and some metals' were off by as large a share or more. A small shift whose initial- and final-state parts nearly cancel can be off by a larger one. A member with unlike atoms of an element gives the sort that its note names. Unless the quantity names an element, that atom can be of another element from one member to the next, as the one that binds comes first. Outside metals each face has its own zero, its vacuum level, so a change of binding energy between faces includes that of their potentials, and spectra wouldn't show it as it stands. Members can differ in their site and coverage, and their own records have the known errors."], "members": [{"member": "TiN(111), with a full layer of NH in the places of the next N", "note": "1s of B in BF3, bonded to 3 F, and to N of the surface; counted from free BF3's B bonded to 3 F; its sort is unchecked against measurements", "r²SCAN": -7.19, "RPBE": -7.08, "PBEsol": -7.02}, {"member": "TiN(111), with a full layer of O in the places of the next N, and H on one O in three", "note": "1s of B in BF3, bonded to 3 F, and to O of the surface; counted from free BF3's B bonded to 3 F; its sort is unchecked against measurements", "r²SCAN": -5.26, "RPBE": -5.25, "PBEsol": -5.17}], "agreement": {"margin": 0.1, "all methods": {"on_each_member's_sign": {"agree": 2, "disagree": 0}, "on_each_pair's_order": {"agree": 1, "disagree": 0}}, "RPBE against r²SCAN": {"on_each_member's_sign": {"agree": 2, "disagree": 0}, "on_each_pair's_order": {"agree": 1, "disagree": 0}, "mean_difference": 0.06, "mean_absolute_difference_as_percent_of_the_mean_size": 1.0, "mean_absolute_difference_in_changes_between_members_as_percent_of_their_mean_size": 5.2}, "PBEsol against r²SCAN": {"on_each_member's_sign": {"agree": 2, "disagree": 0}, "on_each_pair's_order": {"agree": 1, "disagree": 0}, "mean_difference": 0.13, "mean_absolute_difference_as_percent_of_the_mean_size": 2.1, "mean_absolute_difference_in_changes_between_members_as_percent_of_their_mean_size": 4.1}}}, {"quantity": "F 1s binding energy from the Fermi level, in eV", "methods_and_checks": ["Plane-wave PAW DFT in VASP 6.6.1, as the difference of total energies with and without a core hole, corrected on a surface for the hole's periodic images. Each functional takes the same structure, which r²SCAN+rVV10 in our DFT code relaxed, mostly from a learned potential's proposal. Each element's binding energies are tied to one measured line, so the functionals' agreement on their size shows little, and it's their changes between members that test them. The runs have a frozen core, and on our test molecules r²SCAN's 2p shifts of Al, Si, P and S were on average 6 to 7% larger than all-electron PySCF's, by up to 0.6 eV, and some metals' were off by as large a share or more. A small shift whose initial- and final-state parts nearly cancel can be off by a larger one. A member with unlike atoms of an element gives the sort that its note names. Unless the quantity names an element, that atom can be of another element from one member to the next, as the one that binds comes first. Outside metals each face has its own zero, its vacuum level, so a change of binding energy between faces includes that of their potentials, and spectra wouldn't show it as it stands. Members can differ in their site and coverage, and their own records have the known errors."], "members": [{"member": "TiN(111), with a full layer of NH in the places of the next N", "note": "1s of F in BF3, bonded to B; its sort is unchecked against measurements", "r²SCAN": 685.76, "RPBE": 685.61, "PBEsol": 685.72}, {"member": "TiN(111), with a full layer of O in the places of the next N, and H on one O in three", "note": "1s of F in BF3, bonded to B; its sort is unchecked against measurements", "r²SCAN": 686.23, "RPBE": 686.09, "PBEsol": 686.16}], "agreement": {"margin": 0.1, "all methods": {"on_each_member's_sign": {"agree": 2, "disagree": 0}, "on_each_pair's_order": {"agree": 1, "disagree": 0}}, "RPBE against r²SCAN": {"on_each_member's_sign": {"agree": 2, "disagree": 0}, "on_each_pair's_order": {"agree": 1, "disagree": 0}, "mean_difference": -0.145, "mean_absolute_difference_as_percent_of_the_mean_size": 0.0, "mean_absolute_difference_in_changes_between_members_as_percent_of_their_mean_size": 2.1}, "PBEsol against r²SCAN": {"on_each_member's_sign": {"agree": 2, "disagree": 0}, "on_each_pair's_order": {"agree": 1, "disagree": 0}, "mean_difference": -0.055, "mean_absolute_difference_as_percent_of_the_mean_size": 0.0, "mean_absolute_difference_in_changes_between_members_as_percent_of_their_mean_size": 6.4}}}, {"quantity": "shift from free BF3's F bonded to B, in eV", "methods_and_checks": ["Plane-wave PAW DFT in VASP 6.6.1, as the difference of total energies with and without a core hole, corrected on a surface for the hole's periodic images. Each functional takes the same structure, which r²SCAN+rVV10 in our DFT code relaxed, mostly from a learned potential's proposal. Each element's binding energies are tied to one measured line, so the functionals' agreement on their size shows little, and it's their changes between members that test them. The runs have a frozen core, and on our test molecules r²SCAN's 2p shifts of Al, Si, P and S were on average 6 to 7% larger than all-electron PySCF's, by up to 0.6 eV, and some metals' were off by as large a share or more. A small shift whose initial- and final-state parts nearly cancel can be off by a larger one. A member with unlike atoms of an element gives the sort that its note names. Unless the quantity names an element, that atom can be of another element from one member to the next, as the one that binds comes first. Outside metals each face has its own zero, its vacuum level, so a change of binding energy between faces includes that of their potentials, and spectra wouldn't show it as it stands. Members can differ in their site and coverage, and their own records have the known errors."], "members": [{"member": "TiN(111), with a full layer of NH in the places of the next N", "note": "1s of F in BF3, bonded to B; counted from free BF3's F bonded to B; its sort is unchecked against measurements", "r²SCAN": -6.61, "RPBE": -6.63, "PBEsol": -6.53}, {"member": "TiN(111), with a full layer of O in the places of the next N, and H on one O in three", "note": "1s of F in BF3, bonded to B; counted from free BF3's F bonded to B; its sort is unchecked against measurements", "r²SCAN": -5.1, "RPBE": -5.18, "PBEsol": -5.07}], "agreement": {"margin": 0.1, "all methods": {"on_each_member's_sign": {"agree": 2, "disagree": 0}, "on_each_pair's_order": {"agree": 1, "disagree": 0}}, "RPBE against r²SCAN": {"on_each_member's_sign": {"agree": 2, "disagree": 0}, "on_each_pair's_order": {"agree": 1, "disagree": 0}, "mean_difference": -0.05, "mean_absolute_difference_as_percent_of_the_mean_size": 0.9, "mean_absolute_difference_in_changes_between_members_as_percent_of_their_mean_size": 4.0}, "PBEsol against r²SCAN": {"on_each_member's_sign": {"agree": 2, "disagree": 0}, "on_each_pair's_order": {"agree": 1, "disagree": 0}, "mean_difference": 0.055, "mean_absolute_difference_as_percent_of_the_mean_size": 0.9, "mean_absolute_difference_in_changes_between_members_as_percent_of_their_mean_size": 3.3}}}]}